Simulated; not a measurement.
{"formula": "Mg2C3", "space_group": "C2/m", "property": "vacancy", "of": {"defect": "Mg vacancy", "charge": 0}, "method": {"name": "r²SCAN supercell, relaxed in a fixed cell", "program": "dft", "known_error": "In 25 pure metals the vacancy's energy was 0.3 eV from the measured one on average and up to 1.1 eV off, and five vacancies other than O's in compounds with a gap were 0.2 to 1.1 eV too low; no alloy or metallic compound was checked, and of magnetic compounds only two oxides, whose O vacancies were 0.3 and 0.9 eV too high."}, "notes": ["It is in a supercell of 90 atoms that repeats every 10.0 Å.", "This functional tends to spread holes that may really be localised, with a distortion and a deep level, and no starting structure was made to localise a single one.", "Only the neutral defect was calculated, though in a crystal with a gap a charged one may cost less.", "The remaining notes are on the crystal's structure and ground state.", "The gap in r²SCAN is typically 20 to 30% too narrow, by our tests."], "caution": "Some of these results are doubtful; see the notes after them.", "values": {"formation_energy_with_its_atom_put_in_its_element_eV": 3.11, "the_same_with_no_atom_moved_eV": 3.99, "element_as": "hcp Mg (space group P6_3/mmc)", "change_of_net_moment_muB": null}, "structure": {"cell": {"a": 4.773, "b": 4.678, "c": 5.012, "beta": 104.31}, "sites": [["Mg", "4i", 0.3083, 0, 0.6984], ["C", "2a", 0, 0, 0], ["C", "4i", 0.1957, 0, 0.2386]], "relaxed_in": "r²SCAN", "starting_structure": "a calculated one from the Materials Cloud three-dimensional crystals database, as copied in the data set Massive Atomic Diversity"}, "ground_state": {"method": "r²SCAN", "program": "dft", "energy_above_hull_meV_per_atom": 112, "magnetic_order": "none"}, "notes_on_the_results": {"notes": ["Relaxing moves the nearest atoms: 6 C by between 0.02 Å inwards and 0.22 Å outwards.", "It has no moment. A state with 1.7 μB lies 0.04 eV lower in this cell. It was set aside, since it lies higher once each has its estimated correction for band filling. That estimate is rough for such a vacancy, so its moment is unsure. The crystal's gap in r²SCAN is 1.86 eV, and the vacancy leaves 2.0 holes in the valence band or near it. Electrons or holes crowd the band of so small a cell, and an estimate of that, 0.22 eV, has been taken off the energy. Even so, the vacancy's energy can lie 0.5 eV from a lone one's.", "A learned potential (PET-OMat) gave DFT its first guess, and found no other low minimum by pushing the atoms around this vacancy.", "The crystal lies above a mixture that has elemental Mg, so Mg's chemical potential in it may be above the element's, which would raise the energy by as much.", "The remaining notes are on the crystal's structure and ground state.", "Another structure of this formula, one from the Materials Project in space group Pnnm, lies 53 meV per atom below the crystal."]}, "run_times": {"this_property": ["The learned potential PET-OMat, relaxations of a supercell with a vacancy (89 atoms, 1 defect position): 2.1 min on 16 vCPUs (AMD EPYC).", "r²SCAN relaxation in a fixed cell (89 atoms, 9 k-points, 5 steps): 68 s on 4 vCPUs (Intel Xeon Platinum 8488C).", "r²SCAN relaxation in a fixed cell (89 atoms, 9 k-points, spin-polarised, 5 steps): 72 s on 16 vCPUs (AMD EPYC).", "r²SCAN relaxation in a fixed cell (90 atoms, 9 k-points, 5 steps): 4 s on one H100 GPU.", "r²SCAN single point (89 atoms, 9 k-points, spin-polarised): 33 s on 16 vCPUs (AMD EPYC).", "r²SCAN single point, 5 runs: from 3 s (5 atoms, 162 k-points) to 3.2 min (89 atoms, 9 k-points, spin-polarised) on 4 vCPUs, summing to 7.0 min.", "Together these used 94 vCPU-minutes and 4 s of an H100.", "Its runs, timed or not, include those on the perfect crystal, but not any shared ones behind its element's energy."]}}